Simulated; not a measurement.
{"formula": "Ca6HfO8", "space_group": "Fm-3m", "property": "point defect", "of": {"defect": "interstitial O"}, "method": {"name": "r²SCAN supercell at one k-point, searched from several starting structures in PBEsol, relaxed in VASP, given its energies by single points in our DFT code, corrected for its size, and set against HSE06's band edges", "program": "VASP 6.6.1 for the supercells' structures, with our DFT code for their energies, our DFT code for the band edges and the permittivity, and pydefect 0.10.1 for the correction", "known_error": "This sort of defect wasn't checked systematically, but donors' levels deeper than 0.1 eV were 0.4 eV from measured ones on average, and anion vacancies' 0.6 eV; formation energies were 0.5 eV off for Schottky and Frenkel pairs, nearly all in halides, and a like calculation of neutral oxygen vacancies was 0.8 eV off. All those tests but the oxygen vacancies' had VASP's energies for the supercells, and not our DFT code's. The cells weren't relaxed again in our DFT code, which would usually change the energies only slightly. A capture's relaxation and emission peak are more sensitive to that."}, "notes": ["The remaining notes are on the crystal's structure and ground state.", "The gap in r²SCAN is typically 20 to 30% too narrow, by our tests."], "caution": "Some of these results are doubtful; see the notes after them.", "structure": {"cell": {"a": 9.529}, "sites": [["Ca", "24d", 0, 0.25, 0.25], ["Hf", "4a", 0, 0, 0], ["O", "8c", 0.25, 0.25, 0.25], ["O", "24e", 0.2202, 0, 0]], "relaxed_in": "r²SCAN", "starting_structure": "a calculated one from the Materials Project"}, "values": {"host_band_gap_eV": 5.85, "stable_charges": [1, 0, -1, -2], "transition_levels": [{"charges": "+1/0", "above_valence_band_eV": 1.04, "below_conduction_band_eV": 4.81}, {"charges": "0/-1", "above_valence_band_eV": 3.26, "below_conduction_band_eV": 2.58}, {"charges": "-1/-2", "above_valence_band_eV": 3.96, "below_conduction_band_eV": 1.88}], "formation_energy_with_fermi_level_at_valence_band_top_eV": {"+1": 1.02, "0": 2.06, "-1": 5.32, "-2": 9.29}, "formation_energy_with_fermi_level_in_mid_gap_eV": 2.06, "growth_for_these_energies": {"favours_the_defect": "most", "chemical_potentials_from_elements_at_0_K_eV": {"O": -1.1}, "in_equilibrium_with": ["the phases into which the crystal would decompose, in its place", "O₂ gas at 1000 K and 1 bar"]}, "opposite_growth": {"chemical_potentials_from_elements_at_0_K_eV": {"O": -5.92}, "in_equilibrium_with": ["the phases into which the crystal would decompose, in its place", "elemental Hf", "solid CaO from the Materials Project", "solid CaHfO₃ from the Materials Project"], "adds_to_formation_energy_eV": 4.82}, "unpaired_electrons": {"+1": 1, "0": 0, "-1": 1, "-2": 0}, "capture_of_a_carrier": {"charge_before": -1, "captures": "hole", "zero_phonon_line_eV": 3.26, "relaxation_energy_eV": 2.27, "mean_phonon_energy_meV": null, "huang_rhys_factor": null, "classical_barrier_to_nonradiative_capture_eV": null, "emission_peak_if_radiative_eV": 0.99, "emission_width_at_300_K_eV": 0.86}}, "ground_state": {"method": "r²SCAN", "program": "our DFT code", "energy_above_hull_meV_per_atom": 12, "magnetic_order": "none"}, "notes_on_the_results": {"notes": ["Charges from +2 to −2 were calculated, in a supercell of 60 atoms whose images lie 9.5 Å apart. There, at one mean-value k-point, away from Γ, VASP relaxed 16 defect structures with PBEsol, and then, with r²SCAN, the best at each charge that the defect held. A relaxation stops, often at its first step in the second functional, once it is predicted to gain under 4 meV more in the first or 8 meV in the second, and that gain is counted. One that runs out of steps may have up to 50 meV left. The size correction (after Kumagai and Oba) uses a static permittivity of 12.4.", "Aligned by the mean electrostatic potential, HSE06's valence-band top lies 0.72 eV below r²SCAN's, and its conduction-band bottom 0.39 eV above r²SCAN's, whose gap is 4.73 eV with the supercell's settings. These values leave out spin–orbit coupling, which narrows the ground state's gap by 0.04 eV. Unless it is said below, a deep level stays put while those edges move, so its depth changes by that edge's shift.", "The formation energies and levels are from single points in our DFT code with r²SCAN, at the same k-point, on the structures that VASP relaxed: the perfect cell's and the defect's at charges of +2, +1, 0, −1 and −2. The elements' energies are our DFT code's too, as the chemical potentials are. The structures, the spins, the orbitals that decide which states count and the relaxation that follows a capture are VASP's. So are r²SCAN's own gap and band edges above, and the energy by which the perfect crystal traps a carrier, which therefore compares only roughly with the energies here.", "At a charge of −2, it has 3 Ca at 2.13 Å and 3 O at 2.50 Å. At a charge of −1, with one unpaired electron and 72% of the atoms' spin on one O, it has 3 Ca at 2.22 to 2.58 Å and 2 O at 2.24 to 2.27 Å. At a charge of 0, it has 1 O at 1.50 Å. At a charge of +1, with one unpaired electron and 68% of the atoms' spin on two O, it has 1 O at 1.41 Å.", "These energies put the crystal 12 meV per atom above its competing phases of other formulas, which is within the functional's error, so it is taken as level with them, which narrows the chemical potentials' range or fixes them. From its element at 0 K, whatever else that would form, it costs 1.10 eV less.", "At a charge of −1 the defect can capture a hole from the valence-band top, which frees 3.26 eV. The atoms then move, and give 2.27 eV to phonons, so the emission peaks at 0.99 eV. Of that relaxation, 0.41 eV is the correction for the cell's size, mostly for the ions' polarisation beyond it. The motion and its forces are only those within the cell. By the forces that set off that motion, the phonons' mean energy is 34 meV, and so the Huang–Rhys factor is 67. That makes the band 0.66 eV wide at half its height in the cold, and 0.86 eV at 300 K. The two states' parabolas cross 0.11 eV up, which is the classical barrier to capture without light. Any error in HSE06's gap passes into these energies. The atoms' path between the two charges isn't known, so the phonons' energy, the Huang–Rhys factor and the barrier can't be trusted. The hole is taken from its band's edge, though by this method it first traps itself in this crystal, by 0.51 eV, which would lower the zero-phonon line by as much. In our tests in GaN, this method's emission peaks were 0.15 to 0.9 eV too low.", "With the Fermi level at the valence-band top, the formation energy is 2.34 eV at a charge of +2. By these runs that charge is never stable, and in a larger cell the defect may not keep it.", "O₂ is taken as no richer than at 1000 K and 1 bar, and all else is at 0 K. With the Fermi level less than 1.20 eV below the conduction-band bottom its energy is below zero, so it would form until it had pushed the Fermi level back.", "Each charge's spin was chosen at a k-point that splits degenerate levels, and in PBEsol unless another came close there, so a higher one may be the true one. Only its likeliest places were calculated, so a lower one may have been missed. Only the nearest neighbours are listed, so longer bonds may be left out. HSE06 often makes so wide a gap too narrow, by a few tenths of an eV or, in the widest, by over 2 eV, so levels may lie further from one edge or both than is given, and one just inside the true gap may be missed. The edges' error also passes into the formation energies of charged states, and of those with a shallow or localised carrier."]}, "run_times": {"this_property": ["Our DFT code, r²SCAN single point, 7 runs: from 7 s (15 atoms, 4×4×4 k-mesh) to 83 s (61 atoms, 1 k-point, spin-polarised, charged cell) on 4 vCPUs, summing to 5.5 min.", "Our DFT code, HSE06 single point (15 atoms, 3×3×3 k-mesh): 24 s on 16 vCPUs (AMD EPYC).", "Our DFT code, r²SCAN single point with band energies (15 atoms, 5×5×5 k-mesh, bands at 4 k-points): 7 s on 4 vCPUs (AMD EPYC).", "Our DFT code, r²SCAN DFPT Γ-point phonons, permittivity and Born charges with their ground state (15 atoms, 4×4×4 k-mesh, further k-points of its own for the field's response): 23 s on 16 vCPUs (AMD EPYC).", "pydefect, finite-size charge corrections, 16 runs: 2 to 3 s each on 4 vCPUs (AMD EPYC), summing to 39 s.", "Its runs, timed or not, include those on the perfect crystal, and any on an element, but not those behind its hull of competing phases."]}}